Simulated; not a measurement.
{"formula": "TlLaTiS4", "space_group": "P2_1/m", "property": "relaxed structure and formation energy", "method": {"name": "r²SCAN+rVV10", "program": "our DFT code"}, "notes": ["A learned potential took the relaxation's first steps, and DFT finished it. No distortion of lower symmetry was looked for, except any that an order of spins or orbitals brings, so the crystal may be unstable against one.", "The values with spin–orbit coupling rest on a further run, with no atom moved. All the others leave it out. In our tests on six compounds, our DFT code and VASP differed by 0.01 eV per atom on average in the coupling's effect on the formation energy.", "The hull is built from a list of measured and predicted phases of these elements, in the same method. Most of those were relaxed by a learned potential and then loosely by DFT, which in a few left the potential's cell as it was.", "In our tests the cohesive energies of 22 transition metals missed by 0.4 eV per atom on average, and a compound carries its elements' errors in proportion.", "Without spin–orbit coupling, which lowers free atoms of Tl, Pb, Bi and Po, the cohesive energy is too high.", "A label such as S1 counts that element's sites, in the structure's order.", "Our list of phases has no other structure of this formula, so none was compared.", "The gap in r²SCAN+rVV10 is typically 20 to 30% too narrow, by our tests."], "values": {"formation_energy_eV_per_atom": -1.62, "energy_above_hull_meV_per_atom": 41, "cohesive_energy_eV_per_atom": 5.02, "band_gap_eV": 2.42, "gap_is_direct": false, "least_direct_gap_eV": 2.47, "density_g_per_cm3": 4.64, "volume_Å3_per_atom": 26.58, "magnetic_order": "none", "formation_energy_with_spin_orbit_eV_per_atom": -1.595, "band_gap_with_spin_orbit_eV": 2.41, "least_direct_gap_with_spin_orbit_eV": 2.46, "dimensions_of_bonding": 3, "is_polar": false, "nearest_neighbours_Å": {"Ti–S": 2.24, "La–S": 2.9, "Tl–S": 3.17}, "neighbours": {"Tl": "8 S at 3.17 to 3.50 Å", "La": "8 S (6 at 2.90 to 2.97 and 2 at 3.52 Å) and 2 Ti at 3.60 and 3.61 Å [1 more S at 4.18 Å]", "Ti": "4 S (3 at 2.24 and 1 at 2.25 Å) and 2 La at 3.60 and 3.61 Å [TiS₄ tetrahedron, angles 99 to 117°]", "S1": "1 Ti at 2.24 Å, 3 La (1 at 2.96 and 2 at 3.52 Å) and 1 Tl at 3.19 Å", "S2": "1 Ti at 2.25 Å, 1 La at 2.90 Å and 3 Tl (1 at 3.17 and 2 at 3.44 Å)", "S3": "1 Ti at 2.24 Å, 2 La at 2.94 and 2.97 Å and 2 Tl at 3.42 and 3.50 Å"}, "shortest_distances_of_other_pairs_Å": {"Tl–Ti": 3.88}, "lowest_mixture_of_other_formulas": [{"formula": "TlTi3S6", "space_group": "R-3", "share_of_atoms": 0.39, "formation_energy_eV_per_atom": -1.417, "structure_is_by_analogy": true}, {"formula": "La2S3", "space_group": "Pnma", "share_of_atoms": 0.26, "formation_energy_eV_per_atom": -2.538, "structure_is_from": "the Materials Project"}, {"formula": "Tl4TiS4", "space_group": "P2_1/c", "share_of_atoms": 0.234, "formation_energy_eV_per_atom": -0.832, "structure_is_from": "the Materials Project"}, {"formula": "LaS2", "space_group": "Pnma", "share_of_atoms": 0.117, "formation_energy_eV_per_atom": -2.184, "structure_is_from": "the Materials Project"}], "energy_above_that_mixture_meV_per_atom": 41}, "structure": {"cell": {"a": 6.843, "b": 6.612, "c": 8.673, "beta": 108.48}, "sites": [["Tl", "2e", 0.214, 0.25, 0.434], ["La", "2e", 0.2685, 0.25, 0.9454], ["Ti", "2e", 0.7116, 0.25, 0.8074], ["S", "2e", 0.9109, 0.25, 0.0683], ["S", "2e", 0.9171, 0.25, 0.6503], ["S", "4f", 0.5104, 0.0086, 0.2253]], "relaxed_in": "r²SCAN+rVV10", "before_relaxation": {"source": "a calculated one from the Alexandria database", "space_group": "P2_1/m", "cell": {"a": 6.937, "b": 6.683, "c": 8.865, "beta": 107.4}, "sites": [["Tl", "2e", 0.2138, 0.25, 0.4307], ["La", "2e", 0.2715, 0.25, 0.9449], ["Ti", "2e", 0.7226, 0.25, 0.8175], ["S", "2e", 0.9185, 0.25, 0.0699], ["S", "2e", 0.9271, 0.25, 0.6615], ["S", "4f", 0.4985, 0.007, 0.2153]]}}, "notes_on_the_results": {"notes": ["Through its 8 S, Tl shares faces with 2 La, edges with 4 Tl, 2 La and 3 Ti, and corners with 2 Tl, 4 La and 2 Ti. Through its 8 S, La shares faces with 2 Tl, edges with 2 Tl, 4 La and 4 Ti, and corners with 4 Tl and 2 La. Through its 4 S, Ti shares edges with 3 Tl and 4 La, and corners with 2 Tl.", "The formation energy is relative to hcp Tl, double hcp La, ω-Ti (lower in r²SCAN+rVV10 than its usual form) and orthorhombic S₈.", "No moments survive from a start with parallel spins.", "The band gap is indirect, from a point near k = (0.4, 0, −0.6) to Γ. The least direct gap lies at Γ. Here k is in the reciprocal axes of the conventional cell."], "on_the_method": {"known_error": "On compounds with a large volume per atom in our tests, it missed measured formation enthalpies by 0.06 eV per atom and volumes by 1.7% on average. Its competing phases and elements may have used any of our builds. Put on one zero, their energies agreed within 0.13 meV per atom in nine of ten, but about one magnetic run in fifty ended in another state."}}, "run_times": {"relaxation_and_ground_state": ["The learned potential PET-MAD, first guess at the structure, which DFT may not use (14 atoms): 17 s on 4 vCPUs (AMD EPYC).", "Our DFT code, r²SCAN+rVV10 single point, 2 runs (14 atoms): 15 s (3×3×3 k-mesh) and 22 s (24 k-points, spin-polarised) on 4 vCPUs (Intel Xeon).", "Our DFT code, r²SCAN+rVV10 relaxation, 2 runs (14 atoms): 13 s (96 k-points, 2 steps) and 15 s (24 k-points, 8 steps) on 16 vCPUs (Intel Xeon).", "Our DFT code, r²SCAN+rVV10 single point with band energies, 2 runs (14 atoms, 24 k-points): 7 s (bands at 32 k-points) and 25 s (bands at 76 k-points) on 16 vCPUs (Intel Xeon).", "Our DFT code, r²SCAN+rVV10 single point with band energies (14 atoms, 24 k-points, bands at 11 k-points): 14 s on 4 vCPUs (Intel Xeon).", "Our DFT code, r²SCAN+rVV10+SOC single point with band energies (14 atoms, 3×3×3 k-mesh, bands at 15 k-points): 22 s on 16 vCPUs (Intel Xeon).", "Together these used 26 vCPU-minutes."]}}